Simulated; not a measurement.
{"formula": "KMo3O9", "space_group": "C2/m", "property": "an insulator's quasiparticle gap, as photoemission measures it", "method": {"name": "G₀W₀, starting from the crystal as relaxed in r²SCAN", "program": "dft", "settings": {"start": "r²SCAN"}, "as_run": ["G₀W₀ from r²SCAN, by the DFT code, on the structure that r²SCAN relaxed in the DFT code, with the screening's full dependence on frequency and without spin–orbit coupling or phonons."], "by_quantity": ["band gap, least direct gap: G₀W₀ from r²SCAN"], "in_general": "One step of many-body perturbation theory corrects a starting functional's band edges for screened exchange and correlation. Excitons, phonons and spin–orbit coupling, which usually lower absorption edges, are left out. Started from r²SCAN it averaged 0.1 eV above 24 simple solids' measured gaps, and started from HSE06 0.3, scattering by 0.2. From r²SCAN, shallow filled d levels left gaps too narrow, by 1.4 eV in CuCl and 0.5 in ZnO, probably partly because our basis is incomplete. The DFT code calculates the quasiparticle levels. Our own scripts extrapolate them in plane waves and k-points, interpolate the corrections onto the crystal's denser bands, and for heavy atoms may estimate spin–orbit coupling from its effect in r²SCAN."}, "notes": ["G₀W₀ from r²SCAN, by the DFT code, on the structure that r²SCAN relaxed in the DFT code, with the screening's full dependence on frequency and without spin–orbit coupling or phonons."], "caution": "Some of these results are doubtful; see the notes after them.", "structure": {"cell": {"a": 14.605, "b": 7.658, "c": 6.397, "beta": 92.57}, "sites": [["K", "4i", 0.1896, 0, 0.8379], ["Mo", "4i", 0.3765, 0, 0.3617], ["Mo", "8j", 0.0602, 0.2402, 0.2663], ["O", "4g", 0, 0.2408, 0], ["O", "4i", 0.0384, 0, 0.2955], ["O", "4i", 0.2755, 0, 0.4841], ["O", "4i", 0.3481, 0, 0.1012], ["O", "4i", 0.461, 0, 0.6951], ["O", "8j", 0.0829, 0.2632, 0.5865], ["O", "8j", 0.17, 0.2373, 0.1988]], "relaxed_in": "r²SCAN", "starting_structure": "a measured one from the Crystallography Open Database"}, "values": {"band_gap_by_G₀W₀_from_r²SCAN_in_eV": 1.39, "least_direct_gap_by_G₀W₀_from_r²SCAN_in_eV": 1.46, "excess_of_the_least_direct_gap_over_the_band_gap_by_G₀W₀_from_r²SCAN_in_eV": 0.07}, "notes_on_the_results": {"notes": ["Band gap by G₀W₀: 1.39 eV, indirect, from the zone-boundary point k = (0.5, 0.5, 0) to the zone-boundary point k = (0.5, 0.5, −0.5). The least direct gap is 1.46 eV, at the zone-boundary point k = (0.5, 0.5, 0). Here k is in the reciprocal axes of the conventional cell.", "In r²SCAN, G₀W₀'s two edge states lie 0.75 eV apart. With bare exact exchange in place of r²SCAN's exchange and correlation they would lie 4.5 eV apart, so screening takes back 3.1 eV. The quasiparticles' weights Z are 0.71 at the top and 0.69 at the bottom.", "Convergence: 18 k-points, with the screening and the empty bands cut off at 100 eV, give an unconverged 1.42 eV. Extrapolating the mesh, from 9 and 18 points, changes that by 0.00 eV. Extrapolating the basis, by runs with harder PAW files and cutoffs of up to 260 eV on a coarser mesh, and by a remainder that is fitted to higher cutoffs in small cells, changes it by −0.03 eV. An edge lies between the mesh's points, where the correction is interpolated. The numerical error is about ±0.08 eV, mostly from carrying the basis's effect from the coarser mesh to the edge states.", "Spin–orbit coupling changes r²SCAN's gap by under 0.02 eV."], "on_the_method": {"caveats": ["An edge lies between the mesh's points, where the correction is interpolated. The numerical error is about ±0.08 eV, mostly from carrying the basis's effect from the coarser mesh to the edge states."], "uncertainty_of_the_calculation": {"band gap": "0.08 eV"}}}, "run_times": {"this_calculation": ["G₀W₀@r²SCAN quasiparticle energies with their ground state, 3 runs (26 atoms): from 22 s (9 k-points, 916 bands, 100 eV screening cutoff) to 87 s (2 k-points, 3,507 bands, 260 eV screening cutoff) on 16 vCPUs (AMD EPYC), summing to 2.2 min.", "G₀W₀@r²SCAN quasiparticle energies with their ground state, 3 runs (26 atoms, 2 k-points): from 14 s (916 bands, 100 eV screening cutoff) to 50 s (1,825 bands, 165 eV screening cutoff) on 4 vCPUs (AMD EPYC), summing to 92 s.", "r²SCAN single point with band energies, 2 runs (26 atoms, 70 k-points): 6 s (bands at 1 k-point) and 11 s (bands at 8 k-points) on 16 vCPUs (AMD EPYC).", "r²SCAN+SOC single point with band energies (26 atoms, 48 k-points, with a search for the band edges over many further k-points): 85 s on 16 vCPUs (Intel Xeon).", "Together these used 69 vCPU-minutes."]}}